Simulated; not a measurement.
{"formula": "FeIn2S4", "space_group": "Fd-3m", "property": "altermagnetism and spin splitting", "method": {"name": "r²SCAN", "program": "dft", "known_error": "Its classing of a given order agreed with a second analysis for all 137 antiferromagnets in our tests, so it is as sure as the calculated order and structure."}, "notes": ["These values belong to the calculated collinear order, which may well not be the real one, and another order would have others.", "In the calculated order, spins are opposed in half of the Fe–Fe pairs at 4.61 Å. The real crystal's pattern can be another.", "The remaining notes are on the crystal's structure and ground state.", "r²SCAN can choose the wrong magnetic order, or give one to a crystal that really has none."], "caution": "The crystal's structure or ground state is in some doubt; see the notes after the results.", "values": {"is_altermagnet": false, "largest_spin_moment_within_a_sphere_μB": 3.33}, "structure": {"origin_choice": 2, "cell": {"a": 10.64}, "sites": [["Fe", "8a", 0.125, 0.125, 0.125], ["In", "16d", 0.5, 0.5, 0.5], ["S", "32e", 0.2535, 0.2535, 0.2535]], "relaxed_in": "r²SCAN", "starting_structure": "a calculated one from the Alexandria database"}, "ground_state": {"method": "r²SCAN", "program": "dft", "energy_above_hull_meV_per_atom": 16, "magnetic_order": "antiferromagnetic"}, "notes_on_the_results": {"notes": ["It isn't an altermagnet, since a translation takes one spin's atoms to the other's, which makes the two spins' bands the same at every k-point. None of the orders that were searched is one.", "The remaining notes are on the crystal's structure and ground state.", "In its magnetic order, a distortion strains the crystal by up to 1.0% and shifts atoms by up to 0.01 Å, which is averaged out in the structure that is given.", "Calculated moments can open a gap as narrow as this crystal's in one that is really a metal, as r²SCAN's do in TaSe₂, though a real gap may also be wider."]}}